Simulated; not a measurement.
{"formula": "Ba6As2P", "space_group": "P2_1/c", "property": "Bader charges", "method": {"name": "r²SCAN+rVV10, with Bader's analysis of the density", "program": "our DFT code", "known_error": "In our tests on over 100 crystals, our DFT code's and VASP's mean charges of an element differed by 0.01 e in the median, and by about 0.3 e at most, in perchlorates, where our DFT code's match a calculation with all the electrons."}, "notes": ["Sites are numbered by element in the order of the structure's list, and are given only where an element's atoms differ by 0.05 e or more.", "A Bader charge is not an oxidation state: in a salt it's usually smaller, and in an alloy it also counts how the atoms share the space.", "Our own script averages the atoms' charges, and gives any maximum of the density on a bond between two like atoms of a non-metal or metalloid to those atoms.", "Electrons between the atoms, as in an electride, count as an atom's unless the density has a maximum there."], "caution": "The crystal's structure or ground state is in some doubt; see the notes after the results.", "structure": {"cell": {"a": 8.05, "b": 8.248, "c": 13.273, "beta": 116.76}, "sites": [["Ba", "4e", 0.0452, 0.1054, 0.2323], ["Ba", "4e", 0.2852, 0.6933, 0.0988], ["Ba", "4e", 0.3739, 0.1968, 0.0602], ["As", "4e", 0.3391, 0.0874, 0.7891], ["P", "2a", 0, 0, 0]], "relaxed_in": "r²SCAN+rVV10", "starting_structure": "a calculated one from the Alexandria database"}, "values": {"mean_charges_e": {"Ba": 0.97, "As": -1.94, "P": -1.91}, "charges_of_unlike_sites_e": {"Ba1": 0.93, "Ba2": 0.81, "Ba3": 1.16}, "mean_basin_volumes_Å3": {"Ba": 41.6, "As": 50.0, "P": 43.7}}, "ground_state": {"method": "r²SCAN+rVV10", "program": "our DFT code", "energy_above_hull_meV_per_atom": 58, "magnetic_order": "ferromagnetic", "kind_of_order_is_decided_in_this_method": false}, "notes_on_the_results": {"notes": ["The remaining notes are on the crystal's structure and ground state.", "The magnetic order is undecided, since a rougher run with opposed spins, which are slight within the atomic spheres, ended near or below parallel spins and wasn't followed up. DFT often gives a metal weak moments that the real one lacks, so this one's may not be real."]}, "run_times": {"this_property": ["Our DFT code, r²SCAN+rVV10 single point with Bader charges (18 atoms, 120 k-points, spin-polarised): 5.5 min on 16 vCPUs (Intel Xeon)."]}}